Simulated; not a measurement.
{"formula": "PbWO4", "space_group": "I4_1/a", "property": "the formation energy and the cohesive energy", "method": {"name": "the RPA on formation and cohesion, starting from the crystal as relaxed in r²SCAN", "program": "VASP 6.6.1", "as_run": ["VASP calculated the energy by the RPA, with exact exchange, on r²SCAN's orbitals, for the structure that r²SCAN relaxed, and moved no atom."], "by_quantity": ["formation energy, cohesive energy: RPA"], "in_general": "Exact exchange plus correlation in the random-phase approximation (RPA), on r²SCAN's orbitals, for the relaxed crystal, its elements and most free atoms, without vibrations. It takes metals and magnets. In our tests it missed 41 measured formation enthalpies by 0.05 eV per atom on average, and r²SCAN by 0.07. Twelve light insulators' cohesive energies were 0.1 to 0.4 eV per atom below the measurements in Goldzak et al. (2022). VASP gives the exchange and correlation energies. In a second check, our DFT code repeats them for the crystal and most elements, but no free atom. Our own scripts combine and extrapolate runs with several cutoffs, k-meshes, boxes and frozen cores.", "caveats": ["The error is judged from the changes with the k-mesh and from tests against a second program. The cohesive energy's error also has an allowance for the free atoms, which is largest, and partly a guess, for an open d shell. Both errors leave out the RPA's own error.", "The RPA's orbitals, r²SCAN's and not PBEsol's, were chosen here partly because they matched measured energies and volumes slightly better, in tests that may have included this crystal."]}, "notes": ["VASP calculated the energy by the RPA, with exact exchange, on r²SCAN's orbitals, for the structure that r²SCAN relaxed, and moved no atom.", "The error is judged from the changes with the k-mesh and from tests against a second program. The cohesive energy's error also has an allowance for the free atoms, which is largest, and partly a guess, for an open d shell. Both errors leave out the RPA's own error. The calculations went as far as 27 k-points for PbWO₄."], "structure": {"origin_choice": 2, "cell": {"a": 5.482, "c": 12.029}, "sites": [["Pb", "4a", 0, 0.25, 0.125], ["W", "4b", 0, 0.25, 0.625], ["O", "16f", 0.1412, 0.0182, 0.7073]], "relaxed_in": "r²SCAN", "starting_structure": "a measured one from the Crystallography Open Database"}, "values": {"formation_energy_by_the_RPA_in_eV_per_atom": -2.0, "cohesive_energy_by_the_RPA_in_eV_per_atom": 5.54}, "notes_on_the_results": {"notes": ["Formation energy by the RPA: −2.00 ± 0.03 eV per atom, from fcc Pb (space group Fm-3m), bcc W (space group Im-3m) and O₂ molecules, whose energies were found beforehand. Solid Pb and W are as r²SCAN+rVV10 relaxed them.", "r²SCAN itself gives a formation energy of −2.085 eV per atom.", "Cohesive energy by the RPA: 5.54 ± 0.05 eV per atom, from free atoms, without zero-point motion. For comparison, it gives 3.00 for fcc Pb, 8.43 for bcc W and 2.46 for O₂ molecules, in eV per atom.", "r²SCAN itself gives a cohesive energy of 5.78 eV per atom. On the same structure as the RPA, exact exchange alone gives 2.6 eV per atom. All of these leave out spin–orbit coupling, which lowers a free atom of Pb or W, whose shell is open. That alone would make a measured cohesive energy lower, by up to about 0.30 eV per atom."], "on_the_method": {"uncertainty_of_the_calculation": {"formation energy": "0.03 eV per atom", "cohesive energy": "0.05 eV per atom"}}}, "run_times": {"this_calculation": ["Choice of k-meshes: 1 s on 4 vCPUs (Intel Xeon).", "VASP, r²SCAN ground state, 4 runs (12 atoms): from 28 s (16 k-points) to 1.8 min (6×6×6 k-mesh) on 16 vCPUs, summing to 3.9 min.", "VASP, RPA@r²SCAN total energy with its ground state (12 atoms, 4 k-points, 540 eV cutoff, all bands, 360 eV response cutoff): 44 min on 32 vCPUs (AMD EPYC).", "VASP, EXX@r²SCAN energy with its ground state, 2 runs (12 atoms, 2×2×2 k-mesh): 41 to 44 s each on 16 vCPUs (Intel Xeon).", "VASP, RPA@r²SCAN total energy at reduced cutoffs with its ground state (12 atoms, 4 k-points, 400 eV cutoff, bands to 220 eV, 150 eV response cutoff): 2.6 min on 16 vCPUs (Intel Xeon).", "VASP, RPA@r²SCAN total energy at reduced cutoffs with its ground state, 2 runs (12 atoms, 400 eV cutoff, bands to 220 eV, 150 eV response cutoff): 7.0 min (16 k-points) and 17 min (3×3×3 k-mesh) on 32 vCPUs.", "Together these used 38 vCPU-hours."]}}